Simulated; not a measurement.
{"formula": "C14H9CuN6S", "space_group": "Ama2", "property": "refractive index and optical absorption", "method": {"name": "r²SCAN+rVV10 by independent particles, moved to HSE06's gap, without excitons, local fields, phonons or spin–orbit coupling", "program": "dft", "known_error": "In our tests on 54 crystals with direct gaps over 1.2 eV, it missed the refractive index measured below the gap by 3% on average, while Abbe numbers were about a quarter too high, and absorption near the edge was often only half the measured."}, "notes": ["The onsets share the error of HSE06's gap. In our tests on 80 compounds of Cu or Ag, HSE06 missed the measured gap by 0.35 eV on average, and was usually too narrow.", "Coordinates of k are in the reciprocal axes of the conventional cell.", "The remaining notes are on the crystal's structure and ground state.", "r²SCAN+rVV10 puts Cu's and Ag's filled d levels too high, so such a compound's gap is typically 0.6 to 1.1 eV too narrow, and can close."], "caution": "Some of these results are doubtful; see the notes after them.", "structure": {"cell": {"a": 20.461, "b": 8.796, "c": 7.277}, "sites": [["Cu", "4b", 0.25, 0.0034, 0.0085], ["C", "4a", 0, 0, 0.149], ["C", "4b", 0.25, 0.1745, 0.6526], ["C", "8c", 0.0385, 0.4078, 0.3827], ["C", "8c", 0.083, 0.3053, 0.2838], ["C", "8c", 0.092, 0.3148, 0.0939], ["C", "8c", 0.1184, 0.1953, 0.3793], ["C", "8c", 0.1368, 0.2201, 0.0095], ["C", "8c", 0.1614, 0.1034, 0.2839], ["N", "4a", 0, 0, 0.7847], ["N", "4b", 0.25, 0.3045, 0.6156], ["N", "8c", 0.0397, 0.4021, 0.5671], ["N", "8c", 0.172, 0.1164, 0.1024], ["H", "4a", 0, 0, 0.2984], ["H", "8c", 0.0651, 0.3975, 0.014], ["H", "8c", 0.1128, 0.1828, 0.5263], ["H", "8c", 0.1461, 0.2277, 0.863], ["H", "8c", 0.1892, 0.0163, 0.3546], ["S", "4b", 0.25, -0.0078, 0.6972]], "relaxed_in": "r²SCAN+rVV10", "starting_structure": "a measured one from the Crystallography Open Database"}, "values": {"refractive_index_at_long_wavelengths": 2.09, "electronic_permittivity": 4.37, "refractive_index_at_589_nm": 1.84, "refractive_index_at_589_nm_by_polarisation": {"along a": 1.78, "along b": 1.98, "along c": 1.85}, "birefringence_at_long_wavelengths": 0.083, "birefringence_at_589_nm": 0.199, "abbe_number": null, "onset_of_direct_absorption_at_1_per_μm_eV": 1.58, "onset_above_band_gap_eV": 0.19, "onset_of_direct_absorption_at_10_per_μm_eV": 1.7, "direct_absorption_at_589_nm_per_μm": 18, "efficiency_of_an_ideal_solar_cell_0.5_μm_thick_by_direct_absorption_percent": 28.3}, "ground_state": {"method": "r²SCAN+rVV10", "program": "dft", "energy_above_hull_meV_per_atom": 235, "magnetic_order": "none"}, "notes_on_the_results": {"notes": ["Every transition is moved up by 0.81 eV, which makes the least direct gap 1.40 eV, as in HSE06. That is also its band gap.", "The transition across r²SCAN+rVV10's least direct gap, at the zone-boundary point k = (0, 1, 0), is forbidden or nearly so: its Kane energy 2|p|²/m is under 0.01 eV. No transition at that point up to 3.0 eV higher has a mean Kane energy of 1 eV.", "Some polarisation reaches 1 per μm at 1.47 eV, and at 1.64 eV all of them do, a spread of 0.17 eV. By axis, it is first reached at 1.47 eV along a, 1.64 eV along b and 1.64 eV along c.", "Up to 8 eV, the mean ε₂, smoothed by 0.1 eV, has 6 peaks, of which the lowest in energy and the most prominent are 3.0 at 2.0 eV, 1.6 at 2.9 eV, 6.0 at 5.2 eV and 3.6 at 6.4 eV.", "Light of 589 nm lies above the direct gap, so the index there is the real part of a complex one, which we haven't tested and which can change fast with the wavelength. The mean index doesn't rise from 656 nm to 486, where it is 2.24 and 1.64, so it has no Abbe number.", "Sunlight (AM1.5G) offers 33.1 mA/cm² above the band gap of 1.40 eV, of which a film 500 nm thick on a mirror, with no reflection at its front, absorbs 28.1. With only the radiative loss of a perfect absorber with that gap, a film's efficiency would be 28.3%. That is as uncertain as the absorption near the edge.", "The shift exceeds the gap that it corrects, so the strength of the absorption near the edge is uncertain. Local fields, which are strong in a molecule or a molecular ion, would lower the index most along its bonds, and can halve the birefringence."]}, "run_times": {"this_property": ["HSE06 single point with band energies (62 atoms, 16 k-points, bands at 3 k-points): 45 s on 32 vCPUs (AMD EPYC).", "r²SCAN+rVV10 single point with independent-particle optics (62 atoms, 50 k-points, 275 bands, k·p interpolation between the k-points): 95 s on 16 vCPUs (AMD EPYC).", "r²SCAN+rVV10 single point with independent-particle optics (62 atoms, 50 k-points, 1 k-point for the optics, 75 empty bands): 72 s on 16 vCPUs (AMD EPYC).", "Together these used 69 vCPU-minutes."]}}